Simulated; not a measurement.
{"formula": "C7H6S4", "space_group": "P2_1/c", "property": "electric field gradients and quadrupole couplings", "method": {"name": "r²SCAN+rVV10", "program": "dft", "known_error": "In our tests on 74 crystals, 83 quadrupole couplings of various elements lay typically 10% from the measured ones, and within 25% four times in five, though small ones can be far off."}, "notes": ["The gradients are for atoms at rest. Vzz is the tensor's principal value of largest size. A coupling is the size of eQVzz/h, for the isotope's tabulated quadrupole moment Q (Stone, IAEA, INDC(NDS)-0833, 2021). A site's number counts its element's sites in the structure's order.", "Our tests had no ²H. Where water or a CH₃, NH₃ or NH₄ group turns, a measured coupling is an average, and can be far smaller.", "The remaining notes are on the crystal's structure and ground state.", "In a crystal of molecules, the gap in r²SCAN+rVV10 was typically 35 to 45% narrower than by G₀W₀ in our tests."], "caution": "Some of these results are doubtful; see the notes after them.", "values": {"sites": {"C1": {"Vzz_1e21_V_per_m2": 0.87, "asymmetry": 0.16}, "C2": {"Vzz_1e21_V_per_m2": 1.18, "asymmetry": 0.31}, "C3": {"Vzz_1e21_V_per_m2": 1.3, "asymmetry": 0.6}, "C4": {"Vzz_1e21_V_per_m2": -2.12, "asymmetry": 0.45}, "C5": {"Vzz_1e21_V_per_m2": -1.67, "asymmetry": 0.69}, "C6": {"Vzz_1e21_V_per_m2": 1.63, "asymmetry": 0.16}, "C7": {"Vzz_1e21_V_per_m2": -1.92, "asymmetry": 0.24}, "H1": {"Vzz_1e21_V_per_m2": 2.76, "asymmetry": 0.03, "isotope": "2H", "quadrupole_coupling_size_MHz": 0.191, "highest_NQR_line_MHz": 0.145}, "H2": {"Vzz_1e21_V_per_m2": 2.84, "asymmetry": 0.04, "isotope": "2H", "quadrupole_coupling_size_MHz": 0.196, "highest_NQR_line_MHz": 0.149}, "H3": {"Vzz_1e21_V_per_m2": 2.76, "asymmetry": 0.02, "isotope": "2H", "quadrupole_coupling_size_MHz": 0.191, "highest_NQR_line_MHz": 0.144}, "H4": {"Vzz_1e21_V_per_m2": 2.7, "asymmetry": 0.03, "isotope": "2H", "quadrupole_coupling_size_MHz": 0.187, "highest_NQR_line_MHz": 0.141}, "H5": {"Vzz_1e21_V_per_m2": 2.68, "asymmetry": 0.04, "isotope": "2H", "quadrupole_coupling_size_MHz": 0.185, "highest_NQR_line_MHz": 0.141}, "H6": {"Vzz_1e21_V_per_m2": 2.85, "asymmetry": 0.05, "isotope": "2H", "quadrupole_coupling_size_MHz": 0.197, "highest_NQR_line_MHz": 0.15}, "S1": {"Vzz_1e21_V_per_m2": 17.7, "asymmetry": 0.76, "Vzz_axis": "at 45° to its shortest bond (to C)", "isotope": "33S", "quadrupole_coupling_size_MHz": 29.7, "highest_NQR_line_MHz": 16.2}, "S2": {"Vzz_1e21_V_per_m2": 18.7, "asymmetry": 0.71, "Vzz_axis": "at 38° to its shortest bond (to C)", "isotope": "33S", "quadrupole_coupling_size_MHz": 31.3, "highest_NQR_line_MHz": 16.9}, "S3": {"Vzz_1e21_V_per_m2": 18.3, "asymmetry": 0.92, "Vzz_axis": "towards a neighbouring C", "isotope": "33S", "quadrupole_coupling_size_MHz": 30.8, "highest_NQR_line_MHz": 17.4}, "S4": {"Vzz_1e21_V_per_m2": 18.7, "asymmetry": 0.72, "Vzz_axis": "at 43° to its shortest bond (to C)", "isotope": "33S", "quadrupole_coupling_size_MHz": 31.3, "highest_NQR_line_MHz": 17.0}}}, "structure": {"cell": {"a": 8.178, "b": 10.179, "c": 10.143, "beta": 92.33}, "sites": [["C", "4e", 0.0598, 0.0773, 0.29], ["C", "4e", 0.1241, 0.1542, 0.9454], ["C", "4e", 0.1593, 0.0964, 0.4149], ["C", "4e", 0.1868, 0.2127, 0.4809], ["C", "4e", 0.2392, 0.5094, 0.9825], ["C", "4e", 0.325, 0.0262, 0.5968], ["C", "4e", 0.3532, 0.7257, 0.0852], ["H", "4e", 0.0196, 0.127, 1.0038], ["H", "4e", -0.0047, 0.6687, 0.2459], ["H", "4e", -0.0392, 0.4926, 0.8054], ["H", "4e", 0.1349, 0.0366, 0.213], ["H", "4e", 0.2182, 0.0787, -0.0398], ["H", "4e", 0.083, 0.1526, 0.8419], ["S", "4e", 0.2406, 0.675, 0.9458], ["S", "4e", 0.3099, 0.1922, 0.6236], ["S", "4e", 0.4017, 0.6185, 0.6129], ["S", "4e", 0.4149, 0.5977, 0.1897]], "relaxed_in": "r²SCAN+rVV10", "starting_structure": "a measured one from the Crystallography Open Database"}, "ground_state": {"method": "r²SCAN+rVV10", "program": "dft", "energy_above_hull_meV_per_atom": 159, "magnetic_order": "none"}, "notes_on_the_results": {"notes": ["By Löwdin's projections, S2's p orbital along the axis of Vzz holds 0.94 electrons, and the two across it 1.50 each on average; S3's p orbital along the axis of Vzz holds 1.06 electrons, and the two across it 1.66 each on average; S4's p orbital along the axis of Vzz holds 0.92 electrons, and the two across it 1.48 each on average. These counts move charge from anions to cations, so they compare only between sites with like neighbours, and to about 0.03 electron. In our tests such counts followed large changes of a gradient, but not always those of about 10%.", "Where the asymmetry is near 1, Vzz's sign and axis say little.", "The remaining notes are on the crystal's structure and ground state.", "Its volume ends 7% smaller than in the measured structure from which it began. The calculation leaves out thermal and zero-point expansion."]}, "run_times": {"this_property": ["r²SCAN+rVV10 single point with electric field gradients (68 atoms, 54 k-points): 27 s on 16 vCPUs (Intel Xeon).", "r²SCAN+rVV10 single point (68 atoms, 54 k-points): 25 s on 16 vCPUs (AMD EPYC).", "Together these used 14 vCPU-minutes."]}}